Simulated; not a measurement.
{"formula": "Sc5MoRu6", "space_group": "Immm", "property": "optical response and colour of a metal", "method": {"name": "r²SCAN", "program": "dft", "known_error": "In our tests on 21 metals, its reflectance near 633 nm missed the measured one by 4 percentage points in the median, but by 19 to 28 in copper, TiN and AuAl₂, and in an earlier test by 38 in VN."}, "notes": ["The spectrum is that of independent particles, without local fields or spin–orbit coupling. The free electrons' damping isn't calculated, but taken as 0.1 eV. The transitions between bands are smeared by 0.1 eV, and their lifetimes, which would smooth peaks and dips, are left out.", "A reflectance is a flat surface's at normal incidence, and the colour is that of its mirror reflection in daylight. They and ε are means over polarisations. The film is free-standing and has that mean ε, and the sunlight is AM1.5G. The sphere is far smaller than the wavelength, and a value for a range is a mean over photon energy. The dip is the lowest clear local minimum from 390 to 750 nm, and its place is only rough.", "The lowest plasmon is taken as the first energy at which ε₁ rises through zero with an ε₂ under 2, or under 5 if that zero is sharp. The strongest peak of energy loss can lie far higher. Over 8 eV ε₁ often grazes zero, so the plasmon can be many eV wide, and another zero could have counted. Its energy hasn't been tested against measurement."], "values": {"unscreened_plasma_energy_of_free_electrons_eV": 5.26, "least_unscreened_plasma_energy_over_polarisations_eV": 4.98, "polarisation_of_plasmon_and_onset": "along b", "lowest_plasmon_eV": 11.23, "interband_onset_eV": null, "reflectance_percent": {"450 nm": 52, "550 nm": 54, "633 nm": 54, "650 nm": 55}, "permittivity_at_633_nm": {"ε1": 4.5, "ε2": 24}, "dip_in_reflectance": {"wavelength_nm": 410, "reflectance_percent": 51}, "interband_ε2": {"0.5 eV": 37, "0.75 eV": 27, "1 eV": 12, "1.25 eV": 15, "1.5 eV": 26, "2 eV": 24, "3 eV": 19, "5 eV": 15}, "colour_CIELAB": {"L*": 78, "a*": 0, "b*": 1, "C*": 1}, "sunlight_absorbed_by_an_opaque_piece_percent": 43, "daylight_through_a_10_nm_film_percent": 19, "width_of_hyperbolic_range_eV": 0.0, "absorption_of_a_small_sphere_in_water_um2_per_um3": {"400 to 700 nm": 11, "700 to 1350 nm": 5.5}, "mean_interband_ε2_from_800_to_2500_nm": 21}, "structure": {"cell": {"a": 4.49, "b": 6.364, "c": 13.42}, "sites": [["Sc", "2a", 0, 0, 0], ["Sc", "4i", 0, 0, 0.3311], ["Sc", "4j", 0.5, 0, 0.1659], ["Mo", "2d", 0.5, 0, 0.5], ["Ru", "4h", 0, 0.2354, 0.5], ["Ru", "8l", 0, 0.2576, 0.1602]], "relaxed_in": "r²SCAN", "starting_structure": "a calculated one from the Alexandria database"}, "ground_state": {"method": "r²SCAN", "program": "dft", "energy_above_hull_meV_per_atom": 0, "magnetic_order": "none"}, "notes_on_the_results": {"notes": ["The free electrons' plasma energy is 5.26 eV (5.0 along a, 5.8 along b and 5.0 along c). The plasmon is given for light polarised along b, where the crystal conducts best. That polarisation's ε₁ first rises through zero at 1.15 eV, but with an ε₂ of 12 that is too damped to count as a plasmon. The lowest zero that is sharp, or has little loss, is the plasmon at 11.23 eV.", "Up to 8 eV, the mean ε₂ of the transitions between bands has a local peak of 29 at 1.6 eV. For light polarised along b, the ε₂ of the transitions between bands is already over 1 at 0.3 eV, the lowest energy that is looked at, so no onset is given. A clear window, in which it stays under 1 just above the plasmon, is looked for only where the plasmon lies under 5 eV.", "At 633 nm, depending on the polarisation, it reflects 51% along a, 58% along b and 54% along c, a contrast of 7 points.", "Between 0.5 and 5 eV, a small sphere of it in water absorbs with its most prominent peak at 1.10 eV, where its cross-section for each volume is 8.8 μm² per μm³ and ε is −3.9 + 11i for the polarisation that absorbs most. By 5 eV that cross-section has risen further, to 35. The sphere's plasmon needs ε₁ near −3.5 and a small ε₂.", "From 3.65 eV to 3.89 eV, ε₁ is negative for one polarisation and positive for another. But to count as hyperbolic it has to be larger in size than ε₂ in both, and no such range is 0.05 eV wide. Within that stretch it comes nearest at 3.74 eV, where ε is −1.2 + 20i along a, 1.2 + 20i along b and 0.54 + 18i along c."]}, "run_times": {"this_property": ["r²SCAN single point with independent-particle optics (12 atoms, 320 k-points, 160-point k-mesh for the optics, 202 bands, k·p interpolation between the k-points): 3.4 min on 4 vCPUs (AMD EPYC)."]}}